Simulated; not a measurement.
{"formula": "La2AgCuO2S2", "space_group": "P-4m2", "property": "electric field gradients and quadrupole couplings", "method": {"name": "r²SCAN", "program": "dft", "known_error": "In our tests on 74 crystals, 83 quadrupole couplings of various elements lay typically 10% from the measured ones, and within 25% four times in five, though small ones can be far off."}, "notes": ["The gradients are for atoms at rest. Vzz is the tensor's principal value of largest size. A coupling is the size of eQVzz/h, for the isotope's tabulated quadrupole moment Q (Stone, IAEA, INDC(NDS)-0833, 2021). A site's number counts its element's sites in the structure's order.", "The remaining notes are on the crystal's structure and ground state.", "r²SCAN binds monovalent Cu in oxides too weakly against divalent Cu and the metal, by about 0.1 eV for each Cu atom in our test against measurement. So it makes Cu₂O unstable against CuO and Cu, though the real one is stable.", "r²SCAN puts Cu's and Ag's filled d levels too high, so such a compound's gap is typically 0.6 to 1.1 eV too narrow, and can close."], "structure": {"cell": {"a": 4.03, "c": 8.827}, "sites": [["Ag", "1a", 0, 0, 0], ["La", "2g", 0, 0.5, 0.3586], ["Cu", "1b", 0.5, 0.5, 0], ["O", "1c", 0.5, 0.5, 0.5], ["O", "1d", 0, 0, 0.5], ["S", "2g", 0, 0.5, 0.8224]], "relaxed_in": "r²SCAN", "starting_structure": "a calculated one from the Open Quantum Materials Database"}, "values": {"sites": {"Ag": {"Vzz_1e21_V_per_m2": -0.27, "asymmetry": 0.0}, "La": {"Vzz_1e21_V_per_m2": 8.15, "asymmetry": 0.03, "isotope": "139La", "quadrupole_coupling_size_MHz": 40.6, "highest_NQR_line_MHz": 8.7}, "Cu": {"Vzz_1e21_V_per_m2": -0.013, "asymmetry": 0.0, "Vzz_axis": "along c", "isotope": "63Cu", "quadrupole_coupling_size_MHz": 0.07, "highest_NQR_line_MHz": 0.035}, "O1": {"Vzz_1e21_V_per_m2": 0.68, "asymmetry": 0.0, "isotope": "17O", "quadrupole_coupling_size_MHz": 0.423, "highest_NQR_line_MHz": 0.127}, "O2": {"Vzz_1e21_V_per_m2": 0.69, "asymmetry": 0.0, "isotope": "17O", "quadrupole_coupling_size_MHz": 0.427, "highest_NQR_line_MHz": 0.128}, "S": {"Vzz_1e21_V_per_m2": 1.38, "asymmetry": 0.58, "isotope": "33S", "quadrupole_coupling_size_MHz": 2.32, "highest_NQR_line_MHz": 1.22}}}, "ground_state": {"method": "r²SCAN", "program": "dft", "energy_above_hull_meV_per_atom": 33, "magnetic_order": "none"}, "notes_on_the_results": {"notes": ["By Löwdin's projections, Cu's d orbitals hold 9.86 electrons, and dxy + dx²−y² − (dxz + dyz)/2 − dz² is +0.01, with z along the axis of Vzz. These counts move charge from anions to cations, so they compare only between sites with like neighbours, and to about 0.03 electron. A positive imbalance makes Vzz more positive, but uneven p orbitals, which aren't counted, often outweigh it."]}, "run_times": {"this_property": ["r²SCAN single point with electric field gradients (8 atoms, 294 k-points): 15 s on 4 vCPUs (AMD EPYC).", "r²SCAN single point (8 atoms, 294 k-points): 14 s on 4 vCPUs (AMD EPYC).", "Together these used 1.9 vCPU-minutes."]}}